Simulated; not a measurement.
{"formula": "VPd4Cu", "space_group": "Pmmm", "property": "magnetocrystalline anisotropy and orbital moments", "method": {"name": "r²SCAN with spin–orbit coupling, in the projected form, by second variation, summed by tetrahedra", "program": "dft", "known_error": "On 20 ferromagnetic metals in our tests, given their measured structures and orders, it had the measured easy direction for 16 and the anisotropy constant within a factor of two for 10, but another order can reverse its sign. r²SCAN has no unique form for spins that can tilt. On 60 random magnets with small cells, in the DFT code but with smearing, older PAW data and coarser k-meshes, the spin–orbit part in its multicollinear form, which we trust less, differed from the projected form's by a median of 21%, and had the other sign for 6. In the projected form, second variation came within 10% of self-consistent runs for 56 of the 58 of those that had both."}, "notes": ["The anisotropy is for 0 K, and includes the dipolar energy. We haven't tested the orbital moments against measurements.", "An element's sites are numbered as they come in the structure.", "The remaining notes are on the crystal's structure and ground state.", "r²SCAN can give a metal moments that are too large, or that the real one lacks, and can choose the wrong order."], "values": {"anisotropy_constant_MJ_per_m3": 0.038, "anisotropy_energy_meV_per_magnetic_atom": 0.02, "easy_axis": "a", "hard_axis": "b", "direction_is_clear_of_the_k_point_error": false, "orbital_moments_μB": {"spins along a": {"V": 0.025, "Pd1": 0.013}, "spins along c": {"V": 0.007, "Pd1": 0.003}}}, "structure": {"cell": {"a": 2.74, "b": 3.813, "c": 8.132}, "sites": [["V", "1a", 0, 0, 0], ["Pd", "2q", 0, 0, 0.3362], ["Pd", "2t", 0.5, 0.5, 0.1639], ["Cu", "1h", 0.5, 0.5, 0.5]], "relaxed_in": "r²SCAN", "starting_structure": "a calculated one from the Alexandria database"}, "ground_state": {"method": "r²SCAN", "program": "dft", "energy_above_hull_meV_per_atom": 32, "magnetic_order": "antiferromagnetic"}, "notes_on_the_results": {"notes": ["In the calculated order, spins are opposed in all of the V–V pairs at 2.74 Å and in all at 3.81 Å. The real crystal's pattern can be another.", "Spin–orbit coupling is added to the collinear state by second variation. In r²SCAN the spin moments within atomic spheres are V ±1.49, Pd1 ±0.07 μB.", "The easiest direction comes out as a. Spins along c cost 0.0201 meV per magnetic atom more, and along b, the hardest, 0.0534. The barrier between the first two is K = 0.0379 MJ/m³, to within about 0.0268 from the k-points and how they are summed. K is too near its error, so which direction is easier isn't settled.", "In meV per magnetic atom, the energy along c less that along a is made of +0.0325 from spin–orbit coupling in second variation with smearing, +0.0041 from removing the smearing and −0.0165 from the dipolar fields between the atoms (without a sample's shape). Half the change in each element's spin–orbit energy is V −0.0184, Pd +0.0808, Cu −0.0250. That splits what two elements cause together equally between them, and would add up to the first part if second order were exact.", "Orbital moments are means over a site's atoms, projected on orthogonalised (Löwdin) atomic orbitals, in second variation, and positive where parallel to the atom's spin.", "The dipolar part is summed over the spin density of the run without spin–orbit coupling. It leaves out each atom's field on itself, taking an atom to be all the points that lie nearest to it. With touching spheres as the atoms, it would be −0.0170 meV per magnetic atom, in place of −0.0165.", "In its projected form, r²SCAN sees the spin density only along the direction that is being tested, so a tilt of the spins away from that direction has no exchange field.", "The finest k-mesh has 2,048 points. The directions' energies are summed on it by tetrahedra, which have no smearing but converge more slowly with the k-mesh. The density, the spin and orbital moments and the elements' shares have a Gaussian smearing of 0.1 eV. The PAW data and the cutoff, of 495 eV, are the defaults of the DFT code."]}, "run_times": {"this_property": ["r²SCAN single point (12 atoms, 256 k-points, spin-polarised): 56 s on 8 vCPUs (Intel Xeon).", "NumPy and SciPy, dipolar sum over the spin density: 8 s on 8 vCPUs (Intel Xeon).", "r²SCAN single point with force-theorem magnetic anisotropy, continued from the converged state (12 atoms, 256 k-points, 2,048-point k-mesh for the non-self-consistent bands, spin-polarised): 8.0 min on 8 vCPUs (Intel Xeon).", "Together these used 72 vCPU-minutes."]}}